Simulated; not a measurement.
{"formula": "RbAgPuBr6", "space_group": "P-31c", "property": "orbital make-up of the electronic states", "method": {"name": "r²SCAN+U (U = 1 eV on Pu), with Löwdin's projections of the states", "program": "dft", "known_error": "We haven't tested it with a U on an f shell, and without a U another choice of orbitals often changes a share by 10 to 60% of itself, and typically moves a centre by 0.1 eV, or by 0.3 for an early metal's d and 0.7 for a metal's p."}, "notes": ["The DFT code projects the states on free atoms' orbitals, made orthogonal by Löwdin's method, and our own script averages over energy, so counts and shares are approximate.", "A shell's centre is the mean energy of the middle 80% of its filled states, over all its element's atoms, and its marks are the means around their 10% and 90% points. Its count includes its share of the bonds, so a formally empty shell has one too.", "Energies are from the valence-band top, and states are counted down to −12 eV, or −17 for Rb 4p, Pu 6d and Br 4p. A shell may have gaps between its marks, so its centre is a mean and needn't be a level. Weight in a distant band can pull a mark far out, and the centre too.", "The U lowers the filled states of the shell that it acts on and raises the empty ones, so these figures depend on its size.", "In reality the 5f states of Pu are much changed by spin–orbit coupling and by correlation, which are left out, so their figures are only a rough guide.", "The shares of the highest filled and the lowest empty state are means over any states that are degenerate with them. Those within 0.3 eV can differ, since a flatter band nearby can outweigh that state.", "The rest of the states lies in shells that aren't named, such as most elements' outer s, or in no orbital, as between the atoms. Most metals' empty p shells aren't projected on, so their neighbours' counts and shares take in part of that weight.", "The d shell of Pu is wide enough to take in part of the neighbours' states, so its weight in the filled states can be too high.", "These states are calculated without spin–orbit coupling, which would split Br 4p and Rb 4p, and could mix or swap the make-up of the band edges.", "The remaining notes are on the crystal's structure and ground state.", "The ground state's two gaps alone don't show whether spin–orbit coupling has inverted the bands.", "r²SCAN+U can choose the wrong magnetic order, or give one to a crystal that really has none."], "caution": "The crystal's structure or ground state is in some doubt; see the notes after the results.", "values": {"filled_shells": {"Rb 4p": {"electrons_per_atom": 6.0, "centre_eV": -9.94, "lower_mark_eV": -10.0, "upper_mark_eV": -9.9}, "Ag 4d": {"electrons_per_atom": 9.9, "centre_eV": -1.88, "lower_mark_eV": -3.0, "upper_mark_eV": -0.3}, "Pu 6d": {"electrons_per_atom": 2.2, "centre_eV": null, "lower_mark_eV": null, "upper_mark_eV": -1.8}, "Pu 5f": {"electrons_per_atom": 4.9, "centre_eV": -2.41, "lower_mark_eV": -3.0, "upper_mark_eV": -1.1}, "Br 4p": {"electrons_per_atom": 5.4, "centre_eV": -1.97, "lower_mark_eV": -3.1, "upper_mark_eV": -0.7}}, "shares_within_0.3_eV_of_the_valence_band_top_percent": {"Br 4p": 58, "Ag 4d": 38, "Pu 5f": 2, "Pu 6d": 1, "the rest": 1}, "shares_within_0.3_eV_of_the_conduction_band_bottom_percent": {"Pu 5f": 80, "Br 4p": 17, "Ag 4d": 1, "the rest": 2}, "shares_of_the_highest_filled_state_percent": {"Br 4p": 60, "Ag 4d": 37, "Pu 5f": 1, "the rest": 1}, "shares_of_the_lowest_empty_state_percent": {"Pu 5f": 91, "Br 4p": 7, "the rest": 1}, "other_spins_edge_below_the_valence_band_top_eV": 0.09, "other_spins_edge_above_the_conduction_band_bottom_eV": 1.26, "top_and_bottom_have_opposite_spins": false}, "structure": {"cell": {"a": 7.233, "c": 15.463}, "sites": [["Rb", "2b", 0, 0, 0], ["Ag", "2c", "1/3", "2/3", 0.25], ["Pu", "2d", "2/3", "1/3", 0.25], ["Br", "12i", 0.0106, 0.3649, 0.6458]], "relaxed_in": "r²SCAN+U (U = 1 eV on Pu)", "starting_structure": "a calculated one from the Alexandria database"}, "ground_state": {"method": "r²SCAN+U", "program": "dft", "energy_above_hull_meV_per_atom": 25, "magnetic_order": "ferromagnetic", "kind_of_order_is_decided_in_this_method": false}, "notes_on_the_results": {"notes": ["Part of Pu 6d lies far down, among the s bands, which pull its lower mark down to −14.2 eV, and can pull its centre too, which comes out at −4.76 eV, so neither is given as a value.", "The highest energy at which Rb 4p holds most of the states is −9.88 eV, and the next band begins 6.35 eV above that.", "The remaining notes are on the crystal's structure and ground state.", "The ground state's moments on plutonium are the spins alone, without the orbital moments that spin–orbit coupling brings. The real moments on plutonium, and their order, may be quite different, or they may vanish.", "The magnetic order is undecided, since the lowest states are too close to rank with confidence. The spins lie 7.2 Å or more apart and hardly couple, so they would be paramagnetic at all but the lowest temperatures.", "An order of the f orbitals strains the crystal by up to 1.1% and shifts atoms by up to 0.05 Å, which is averaged out in the structure that is given.", "The electrons with a U may settle in several states, and this is the lowest that a search found in this cell. An order of f orbitals can distort a crystal far more here than it really does."]}, "run_times": {"this_property": ["r²SCAN+U single point with density of states (18 atoms, 75 k-points, 324-point k-mesh for the density of states, spin-polarised): 3.4 min on 16 vCPUs (Intel Xeon)."]}}